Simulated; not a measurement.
{"formula": "Sc2CrVO6", "space_group": "R3", "property": "dielectric response", "method": {"name": "PBEsol+U (U = 2.8 eV on Cr and 2.4 eV on V) perturbation theory, at 0 K, in its magnetic order", "program": "dft", "known_error": "In our tests of PBEsol on magnetic insulators, nearly all with a U, the electronic permittivity was typically 17% above the measured one (17 crystals, whose mean errors ran from 5 to 40%), and the static one typically 15% off, mostly too high, and at worst by about 43% (19, many measured at room temperature)."}, "notes": ["The indices and the reflectance, at normal incidence, hold well below the gap and above the vibrations, and the polarisability is by Clausius and Mossotti's relation. A single permittivity is a mean over directions, and the single index and the reflectance follow from the mean electronic permittivity. The principal indices are listed lowest first, and the birefringence is their spread.", "Tensors have x along a and y in the plane of a and b, and a Born tensor is that of the atom at its site's listed position, with a row for each direction of the field. An element's sites are numbered in the structure's order.", "The listed frequencies are harmonic, at Γ and transverse, with each degenerate set given once. Stability away from Γ wasn't calculated.", "The static permittivity is for a cell that keeps its shape, so it leaves out any part from a piezoelectric strain.", "The remaining notes are on the crystal's structure and ground state.", "In our tests on oxides, the gap in r²SCAN with a U missed measured ones by 0.5 eV on average, and was about as often too wide as too narrow.", "r²SCAN+U can choose the wrong magnetic order, or give one to a crystal that really has none."], "caution": "Some of these results are doubtful; see the notes after them.", "values": {"static_permittivity": 17.2, "electronic_permittivity": 5.91, "ionic_permittivity": 11.2, "refractive_index": 2.43, "principal_refractive_indices": [2.396, 2.448, 2.448], "birefringence": 0.052, "reflectance_below_the_gap": 0.174, "electronic_polarisability_Å3_per_formula_unit": 15.7, "static_permittivity_tensor": [[17.6, 0, 0], [0, 17.6, 0], [0, 0, 16.2]], "electronic_permittivity_tensor": [[5.99, 0, 0], [0, 5.99, 0], [0, 0, 5.74]], "born_charges_e": [{"site": "Sc1", "mean": 3.99, "tensor": [[4.24, 0.05, 0], [-0.05, 4.24, 0], [0, 0, 3.51]]}, {"site": "Sc2", "mean": 4.1, "tensor": [[4.3, -0.13, 0], [0.13, 4.3, 0], [0, 0, 3.69]]}, {"site": "Cr", "mean": 3.2, "tensor": [[3.19, -0.19, 0], [0.19, 3.19, 0], [0, 0, 3.23]]}, {"site": "V", "mean": 3.46, "tensor": [[3.4, 0.26, 0], [-0.26, 3.4, 0], [0, 0, 3.58]]}, {"site": "O1", "mean": -2.32, "tensor": [[-2.53, 0.04, -0.07], [-0.11, -2.17, 0.65], [-0.11, 0.75, -2.26]]}, {"site": "O2", "mean": -2.6, "tensor": [[-2.32, -0.13, 0.49], [0.01, -3.06, -0.79], [0.59, -0.81, -2.41]]}], "infrared_active_frequencies_cm-1": [218, 250, 268, 271, 295, 331, 356, 370, 386, 405, 421, 461, 466, 500, 519, 552, 592, 647], "permittivity_that_each_adds": [0.02, 0.5, 1.02, 1.85, 0.44, 0.67, 1.12, 0.18, 0.02, 0.0, 0.85, 2.87, 0.76, 0.53, 0.34, 0.05, 0.0, 0.01], "other_optical_frequencies_cm-1": [], "highest_polar_longitudinal_frequency_cm-1": 697}, "structure": {"cell": {"a": 5.179, "c": 13.836}, "sites": [["Sc", "3a", 0, 0, 0], ["Sc", "3a", 0, 0, 0.4997], ["Cr", "3a", 0, 0, 0.7069], ["V", "3a", 0, 0, 0.2096], ["O", "9b", 0.0454, 0.6911, 0.7779], ["O", "9b", 0.0473, 0.3572, 0.2791]], "relaxed_in": "r²SCAN+U (U = 1 eV on Cr and 1 eV on V)", "starting_structure": "a calculated one from the Alexandria database"}, "ground_state": {"method": "r²SCAN+U", "program": "dft", "energy_above_hull_meV_per_atom": 36, "magnetic_order": "antiferromagnetic"}, "notes_on_the_results": {"notes": ["Perturbation theory here doesn't take r²SCAN+U with spin, so the crystal was relaxed again in PBEsol+U, with a U of 2.8 eV on Cr and 2.4 eV on V. These results are for that crystal, and the structure that is given is the one from which it began. The new cell is 1.1% smaller, and its gap on the k-mesh is 1.64 eV.", "Of the 11.2 that the ions add to the mean permittivity, 2.87 comes from the vibration at 461 cm⁻¹ (kinetic energy 76% O and 13% Cr), 1.85 from that at 271 cm⁻¹ (49% Sc, 22% V, 17% O and 12% Cr) and 1.12 from that at 356 cm⁻¹ (65% O, 19% V and 15% Cr). The lowest vibration that adds 0.1 or more is at 250 cm⁻¹ (77% Sc and 13% O), and adds 0.50. The polar vibrations' mean frequency, weighted by what each adds and taken over inverse squares, is 345 cm⁻¹.", "The lowest optical vibration's kinetic energy is 61% Sc, 22% V and 14% Cr, and the highest one's 100% O."]}, "run_times": {"this_property": ["PBEsol+U single point, 4 runs (20 atoms, spin-polarised): from 7 s (32 k-points, light settings) to 25 s (49 k-points) on 4 vCPUs (Intel Xeon), summing to 55 s.", "PBEsol+U single point (20 atoms, 196 k-points, spin-polarised): 26 s on 16 vCPUs (Intel Xeon).", "PBEsol+U search for the lowest filling of the orbitals, 2 runs (20 atoms, 16 k-points, spin-polarised, light settings): 5 to 54 s each on 4 vCPUs (Intel Xeon).", "PBEsol+U relaxation (20 atoms, 49 k-points, spin-polarised, 7 steps): 25 s on 16 vCPUs (Intel Xeon).", "PBEsol+U single point with band energies, 2 runs (20 atoms, 196 k-points, spin-polarised): 17 s (bands at 31 k-points) and 20 s (bands at 47 k-points) on 16 vCPUs (Intel Xeon).", "PBEsol+U DFPT Γ-point phonons, permittivity and Born charges with their ground state (20 atoms, 81 k-points, 200-point k-mesh for the field's response in a reduced basis, spin-polarised): 48 min on 16 vCPUs (AMD EPYC).", "Together these used 13 vCPU-hours."]}}